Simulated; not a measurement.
{"formula": "Ta4AlC3", "space_group": "P6_3/mmc", "property": "dilute substitutional solute", "of": {"solute": "As"}, "method": {"name": "r²SCAN supercell, relaxed in a fixed cell and corrected for its strain", "program": "dft", "known_error": "In pure non-magnetic metals, plain r²SCAN missed 22 measured heats of solution by 0.13 eV on average and up to 0.5, 32 changes of volume by 0.6 Å³ and up to 3.8, with transition metals' the worst, and 18 bindings with a vacancy by 0.07 eV and up to 0.2, and all three heats at saturation were 0.3 to 0.7 eV too high; no compound was checked."}, "notes": ["One atom of As took the place of one of Al or Ta or C in a supercell of 112 atoms that repeats every 8.3 Å, and the atoms were relaxed in the fixed cell. Each of five unlike sites was calculated.", "An element's sites are numbered in the order in which the structure lists them.", "The values leave out spin–orbit coupling."], "caution": "The crystal's structure or ground state is in some doubt; see the notes after the results.", "values": {"replaces": "Al", "heat_of_solution_from_its_element_eV": 0.94, "chemical_potential_of_the_replaced_atom_for_that_heat_from_its_element_eV": -0.16, "heat_of_solution_at_saturation_eV": 2.03, "change_of_volume_Å3_per_solute_atom": -1.2}, "structure": {"cell": {"a": 3.125, "c": 24.167}, "sites": [["Ta", "4e", 0, 0, 0.1574], ["Ta", "4f", "1/3", "2/3", 0.0553], ["Al", "2c", "1/3", "2/3", 0.25], ["C", "2a", 0, 0, 0], ["C", "4f", "1/3", "2/3", 0.6079]], "relaxed_in": "r²SCAN", "starting_structure": "a measured one from the Crystallography Open Database"}, "ground_state": {"method": "r²SCAN", "program": "dft", "energy_above_hull_meV_per_atom": 4, "magnetic_order": "none"}, "notes_on_the_results": {"notes": ["Its heat of solution on Al is 0.94 eV, counted from black As (space group Cmce, not its usual form). That is for the growth of the host that favours the solute most, with a chemical potential, counted from the element at 0 K, of −0.16 eV for Al, in equilibrium with solid TaAl₃ from the Materials Project, solid Ta₆C₅ (structure by analogy) and solid Ta₃AlC₂ from the Materials Project. The heat would be 2.92 eV on Ta1, 3.61 eV on C1, 3.94 eV on C2 and 4.49 eV on Ta2, in the growth that favours each. At saturation the heat on Al is 2.03 eV, with chemical potentials, counted from the elements at 0 K, of −1.10 eV for As and −0.16 eV for Al, in equilibrium with solid TaAl₃ from the Materials Project, solid Ta₆C₅ (structure by analogy), solid Ta₃AlC₂ from the Materials Project and solid AlAs from the Materials Project. That heat depends on how stable solid Ta₆C₅ really is, for which only a predicted structure was used. The higher the heat at saturation, the less dissolves.", "With the As on Al, relaxing moves the nearest atoms: 6 Ta by 0.05 Å inwards; 6 Al by 0.09 Å outwards on average. The As stays on the site, and as nearest neighbours has 6 Ta at 2.83 Å and 6 Al at 3.20 to 3.24 Å. By the cell's stress and the host's bulk modulus, each atom of As would shrink the crystal by 1.2 Å³, or 10% of a mean atom's volume. This state has no moments, and no run started with one on the solute.", "On Ta1 the As would change the volume by +3.9 Å³, ends 1.12 Å off the site, and has 3 Al at 2.51 Å and 3 C at 2.99 Å. On C1 it would change the volume by +13.2 Å³, and has 6 Ta at 2.45 Å. On C2 it would change the volume by +12.3 Å³, and has 6 Ta at 2.40 to 2.49 Å. On Ta2 it would change the volume by +0.3 Å³, and has 6 C at 2.07 to 2.37 Å.", "No site between the atoms was calculated. Each cell was relaxed again after the As had been pushed 0.3 Å off its place, so that no symmetry could hold it. That gained no more than 0.02 eV. A lower form may still have been missed. Zero-point motion and the entropy of vibrations are left out.", "The remaining notes are on the crystal's structure and ground state.", "Learned potentials relaxed some other structures of this formula and put them higher, and DFT didn't calculate them, so one may still be lower."]}, "run_times": {"this_property": ["Choice of a supercell, 2 runs: 1 s each on 16 vCPUs (AMD EPYC).", "r²SCAN single point (16 atoms, 1,029 k-points): 64 s on 16 vCPUs (AMD EPYC).", "r²SCAN single point, 12 runs: from 58 s (16 atoms, 1,029 k-points) to 4.4 min (112 atoms, 147 k-points) on 16 vCPUs (AMD EPYC), summing to 29 min.", "r²SCAN relaxation in a fixed cell, 15 runs (112 atoms, 32 k-points): from 60 s (5 steps) to 5.9 min (6 steps) on 16 vCPUs (AMD EPYC), summing to 43 min.", "Together these used 20 vCPU-hours.", "Its runs, timed or not, include those on the perfect crystal, but not any shared ones behind its elements' energies and its competing phases."]}}